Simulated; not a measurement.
{"formula": "Ag2SeO4", "space_group": "Fddd", "property": "relaxed structure and formation energy", "method": {"name": "r²SCAN", "program": "dft", "known_error": "On oxides and halides in our tests, it missed measured formation enthalpies by 0.07 eV per atom and volumes by 1% on average. Its competing phases and elements may have used any of our builds. Put on one zero, their energies agreed within 0.13 meV per atom in nine of ten, but about one magnetic run in fifty ended in another state."}, "notes": ["The hull is built from a list of measured and predicted phases of these elements, in the same method. Most of those were relaxed by a learned potential and then loosely by DFT, which in a few left the potential's cell as it was.", "In our tests the cohesive energies of 22 transition metals missed by 0.4 eV per atom on average, and a compound carries its elements' errors in proportion.", "The formation energy is relative to fcc Ag, trigonal Se and O₂ molecules.", "r²SCAN puts Cu's and Ag's filled d levels too high, so such a compound's gap is typically 0.8 to 1.5 eV too narrow, and can close."], "structure": {"origin_choice": 2, "cell": {"a": 5.818, "b": 11.062, "c": 12.825}, "sites": [["Ag", "16f", 0.125, 0.427, 0.125], ["Se", "8a", 0.125, 0.125, 0.125], ["O", "32h", 0.0347, 0.2856, 0.4492]], "relaxed_in": "r²SCAN", "before_relaxation": {"source": "a calculated one from the Materials Project", "space_group": "P-1", "cell": {"a": 6.002, "b": 6.458, "c": 7.077, "alpha": 78.63, "beta": 64.91, "gamma": 62.31}, "sites": [["Ag", "2i", 0.0669, 0.3541, 0.2514], ["Ag", "2i", 0.3284, 0.8512, 0.7449], ["Se", "2i", 0.3768, 0.7548, 0.2443], ["O", "2i", 0.2006, 0.9296, 0.0981], ["O", "2i", 0.239, 0.5708, 0.3989], ["O", "2i", 0.2996, 0.4293, 0.8975], ["O", "2i", 0.3655, 0.9233, 0.406]]}}, "values": {"formation_energy_eV_per_atom": -0.54, "energy_above_hull_meV_per_atom": 0, "cohesive_energy_eV_per_atom": 3.34, "band_gap_eV": 0.91, "gap_is_direct": false, "least_direct_gap_eV": 1.11, "density_g_per_cm3": 5.77, "volume_Å3_per_atom": 14.74, "magnetic_order": "none", "dimensions_of_bonding": 3, "is_polar": false, "nearest_neighbours_Å": {"Se–O": 1.66, "Ag–O": 2.35}, "neighbours": {"Ag": "6 O (2 at 2.35, 2 at 2.50 and 2 at 2.70 Å) and 2 Ag at 3.13 Å", "Se": "4 O at 1.66 Å [SeO₄ tetrahedron]", "O": "1 Se at 1.66 Å and 3 Ag (1 at 2.35, 1 at 2.50 and 1 at 2.70 Å)"}, "lowest_mixture_of_other_formulas": [{"formula": "Ag2SeO3", "space_group": "P2_1/c", "share_of_atoms": 0.857, "formation_energy_eV_per_atom": -0.561, "structure_is_from": "the Materials Project"}, {"formula": "O2", "space_group": "C2/m", "share_of_atoms": 0.143, "formation_energy_eV_per_atom": -0.028, "structure_is_from": "the Materials Project"}], "energy_above_that_mixture_meV_per_atom": -55}, "measured": ["Measured at an unlisted temperature: a = 6.053 Å, b = 10.390 Å and c = 13.000 Å (Zeitschrift für Naturforschung B 58, 1091, 2003; COD 7209359). The relaxed volume is 1.0% larger. In the measured cell, the relaxed fractional coordinates put every atom within 0.22 Å of its measured place.", "The measured enthalpy of formation is −0.623 eV per atom, taken here to be of the form with space group Fddd (quoted from Dean, Lange's Handbook of Chemistry, 1979).", "A measured enthalpy of formation is usually for about 298 K, and from the elements in their standard states. It includes zero-point motion and the heat that the compound and its elements take up from 0 K, which a calculated formation energy leaves out.", "Measured: formation enthalpy -420.5 kJ/mol (compiled standard enthalpy of formation).", "Measured: formation enthalpy -420.69 kJ/mol.", "Measured: formation enthalpy -396 kJ/mol (298.15 K).", "Measured: volume 14.60 Å³/atom (diffraction)."], "notes_on_the_results": {"notes": ["DFT reaches this structure both by itself and after a learned potential has taken the relaxation's first steps. No distortion of lower symmetry was looked for, except any that an order of spins or orbitals brings, so the crystal may be unstable against one.", "The crystal's relaxation began in space group P-1 with 14 atoms in the primitive cell, and ended within 0.03 Å of the higher symmetry of space group Fddd.", "Through its 6 O, Ag shares edges with 4 Ag and 1 Se, and corners with 4 Ag (Ag–O–Ag 125°) and 4 Se. Through its 4 O, Se shares edges with 2 Ag, and corners with 8 Ag.", "Learned potentials relaxed some other structures of this formula and put them higher, and DFT didn't calculate them. The nearest is in space group P2_1/c, and is estimated to lie about 75 meV per atom higher.", "The relaxed crystal is itself among the listed phases, one from the Materials Project, and the Materials Project or the COD lists a sample in its space group.", "No lower state came from starting with parallel or opposed spins.", "The band gap is indirect, from a point near k = (0, 0, 0.8) to Γ. The least direct gap lies at Γ. Here k is in the reciprocal axes of the conventional cell."]}, "run_times": {"relaxation_and_ground_state": ["The learned potential PET-MAD, first guess at the structure, which DFT may not use (14 atoms): 13 s on 4 vCPUs (Intel Xeon).", "r²SCAN single point, 3 runs (14 atoms): from 16 s (75 k-points, light settings) to 26 s (48 k-points, spin-polarised) on 4 vCPUs (AMD EPYC), summing to 68 s.", "r²SCAN single point, 3 runs (14 atoms): from 9 s (75 k-points, spin-polarised, light settings) to 16 s (256 k-points) on 16 vCPUs, summing to 39 s.", "r²SCAN relaxation, 3 runs (14 atoms): from 10 s (48 k-points, 6 steps) to 17 s (100 k-points, 9 steps) on 16 vCPUs (AMD EPYC), summing to 41 s.", "r²SCAN single point with band energies, 2 runs (14 atoms, 120 k-points): 11 s (bands at 22 k-points) and 21 s (bands at 341 k-points) on 16 vCPUs (AMD EPYC).", "Together these used 35 vCPU-minutes."]}}